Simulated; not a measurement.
{"formula": "ZrRhAg2", "space_group": "I4/mmm", "property": "electric field gradients and quadrupole couplings", "method": {"name": "r²SCAN", "program": "dft", "known_error": "In our tests on 74 crystals, 83 quadrupole couplings of various elements lay typically 10% from the measured ones, and within 25% four times in five, though small ones can be far off."}, "notes": ["The gradients are for atoms at rest. Vzz is the tensor's principal value of largest size. A coupling is the size of eQVzz/h, for the isotope's tabulated quadrupole moment Q (Stone, IAEA, INDC(NDS)-0833, 2021)."], "caution": "Some of these results are doubtful; see the notes after them.", "structure": {"cell": {"a": 3.842, "c": 9.196}, "sites": [["Zr", "2a", 0, 0, 0], ["Rh", "2b", 0, 0, 0.5], ["Ag", "4d", 0, 0.5, 0.25]], "relaxed_in": "r²SCAN", "starting_structure": "a calculated one from the Alexandria database"}, "values": {"sites": {"Zr": {"Vzz_1e21_V_per_m2": 1.06, "asymmetry": 0.0, "Vzz_axis": "along c", "isotope": "91Zr", "quadrupole_coupling_size_MHz": 4.5, "highest_NQR_line_MHz": 1.35}, "Rh": {"Vzz_1e21_V_per_m2": -13.4, "asymmetry": 0.0}, "Ag": {"Vzz_1e21_V_per_m2": -2.05, "asymmetry": 0.0}}}, "ground_state": {"method": "r²SCAN", "program": "dft", "energy_above_hull_meV_per_atom": 84, "magnetic_order": "none"}, "notes_on_the_results": {"notes": ["At Rh and Ag, a coarser mesh of k-points may change the gradient by up to a quarter, or by 0.04 × 10²¹ V/m² where it is small."]}, "run_times": {"this_property": ["r²SCAN single point with electric field gradients (4 atoms, 15,552 k-points): 17 s on 16 vCPUs (AMD EPYC).", "r²SCAN single point with electric field gradients (4 atoms, 6,561 k-points): 24 s on 4 vCPUs (Intel Xeon).", "Together these used 6.1 vCPU-minutes."]}}